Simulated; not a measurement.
{"formula": "SiP2Se6", "space_group": "R3", "property": "infrared spectrum", "method": {"name": "r²SCAN+rVV10, from the harmonic vibrations at Γ and the Born charges, with the response to a field in r²SCAN", "program": "dft", "known_error": "In our tests of r²SCAN on 200 measured infrared and Raman lines of 41 crystals, half of the frequencies were within 1.6% and nine in ten within 7%, soft ones worst, but no intensity was compared with a measurement."}, "notes": ["By symmetry, the optical modes are 8A + 8E, seen in both Raman and infrared spectra.", "Only a few kinds of bond are examined in naming a mode's motion, so it may also stretch others.", "The lines are at their harmonic, transverse frequencies. Stability away from Γ wasn't calculated. Intensities are areas, averaged over directions and for a mole of the formula as it's written. A relative one has the largest as 100. Brackets give the direction of the field that is absorbed. Only the main shares of the kinetic energy are given.", "The remaining notes are on the crystal's structure and ground state.", "The gap in r²SCAN+rVV10 is typically 20 to 30% too narrow, by our tests."], "values": {"infrared_active_lines": 16, "strongest_line_cm-1": 260, "its_intensity_km_per_mol": 1682, "total_intensity_km_per_mol": 2537, "highest_polar_longitudinal_frequency_cm-1": 496, "lines": [{"frequency_cm-1": 67, "symmetry": "E (⊥ c)", "relative_intensity": 0, "raman_active": true, "kinetic_energy": "Se 97%"}, {"frequency_cm-1": 92, "symmetry": "A (∥ c)", "relative_intensity": 0, "raman_active": true, "kinetic_energy": "Se 95%", "motion": "turns P₂Se₆ groups"}, {"frequency_cm-1": 99, "symmetry": "A (∥ c)", "relative_intensity": 0, "raman_active": true, "kinetic_energy": "Se 100%", "motion": "bends P₂Se₆ groups"}, {"frequency_cm-1": 101, "symmetry": "E (⊥ c)", "relative_intensity": 7, "raman_active": true, "kinetic_energy": "Se 94%", "motion": "bends P₂Se₆ groups"}, {"frequency_cm-1": 130, "symmetry": "E (⊥ c)", "relative_intensity": 0, "raman_active": true, "kinetic_energy": "Se 94%", "motion": "bends P₂Se₆ groups"}, {"frequency_cm-1": 138, "symmetry": "A (∥ c)", "relative_intensity": 0, "raman_active": true, "kinetic_energy": "Se 60%, P 34%", "motion": "bends P₂Se₆ groups"}, {"frequency_cm-1": 163, "symmetry": "E (⊥ c)", "relative_intensity": 0, "raman_active": true, "kinetic_energy": "Se 89%", "motion": "bends P₂Se₆ groups"}, {"frequency_cm-1": 168, "symmetry": "A (∥ c)", "relative_intensity": 0, "raman_active": true, "kinetic_energy": "Se 99%", "motion": "bends P₂Se₆ groups"}, {"frequency_cm-1": 171, "symmetry": "E (⊥ c)", "relative_intensity": 0, "raman_active": true, "kinetic_energy": "Se 94%", "motion": "bends P₂Se₆ groups"}, {"frequency_cm-1": 210, "symmetry": "A (∥ c)", "relative_intensity": 0, "raman_active": true, "kinetic_energy": "Se 98%", "motion": "stretches P–Se symmetrically"}, {"frequency_cm-1": 260, "symmetry": "E (⊥ c)", "relative_intensity": 100, "raman_active": true, "kinetic_energy": "Si 80%", "motion": "stretches Si–Se"}, {"frequency_cm-1": 261, "symmetry": "A (∥ c)", "relative_intensity": 1, "raman_active": true, "kinetic_energy": "Se 46%, P 37%, Si 17%", "motion": "stretches P–Se symmetrically"}, {"frequency_cm-1": 394, "symmetry": "A (∥ c)", "relative_intensity": 16, "raman_active": true, "kinetic_energy": "Si 67%, P 18%, Se 15%", "motion": "stretches Si–Se"}, {"frequency_cm-1": 421, "symmetry": "E (⊥ c)", "relative_intensity": 18, "raman_active": true, "kinetic_energy": "P 81%, Se 19%", "motion": "stretches P–Se antisymmetrically"}, {"frequency_cm-1": 438, "symmetry": "E (⊥ c)", "relative_intensity": 9, "raman_active": true, "kinetic_energy": "P 79%", "motion": "stretches P–Se antisymmetrically"}, {"frequency_cm-1": 496, "symmetry": "A (∥ c)", "relative_intensity": 0, "raman_active": true, "kinetic_energy": "P 98%", "motion": "stretches P–P"}]}, "structure": {"cell": {"a": 6.192, "c": 19.781}, "sites": [["Si", "3a", 0, 0, 0], ["P", "3a", 0, 0, 0.2768], ["P", "3a", 0, 0, 0.3874], ["Se", "9b", 0.0062, 0.3055, 0.0821], ["Se", "9b", 0.0055, 0.703, 0.9169]], "relaxed_in": "r²SCAN+rVV10", "starting_structure": "a calculated one from the Alexandria database"}, "ground_state": {"method": "r²SCAN+rVV10", "program": "dft", "energy_above_hull_meV_per_atom": 12, "magnetic_order": "none"}, "notes_on_the_results": {"notes": ["The Born charges, as means over directions and each element's atoms, are 3.50 for Si, 1.69 for P and −1.15 for Se. A line's dipole needn't follow from the mean Born charges, since their principal values run from 2.59 to 3.96 for Si, from 0.48 to 2.30 for P and from −1.79 to −0.50 for Se."]}, "run_times": {"this_property": ["r²SCAN+rVV10 finite-difference Γ-point phonons with their ground state (9 atoms, 100 k-points): 2.5 min on 16 vCPUs (Intel Xeon).", "r²SCAN DFPT permittivity and Born charges with their ground state (9 atoms, 100 k-points, further k-points of its own for the field's response): 88 s on 16 vCPUs (Intel Xeon).", "Together these used 63 vCPU-minutes."]}}